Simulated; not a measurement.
{"formula": "CaBePu2N4", "space_group": "Cmcm", "property": "magnetic ground state among collinear orders", "method": {"name": "r²SCAN", "program": "dft", "known_error": "On compounds of Ce, Yb and the actinides in our tests, it told rightly whether a magnet has a net moment or is an antiferromagnet in 29 of 41, and gave moments to 30 of 43 that have no magnetic order."}, "notes": ["The moments are spins alone, and a site's is that within a sphere whose radius is about 0.4 of its atom's shortest bond.", "A label such as N1 counts that element's sites, in the structure's order.", "The values with spin–orbit coupling rest on a further run, with no atom moved and the spins started along c. All the others leave it out. A small change in an actinide's spin doesn't show that the coupling matters little.", "The polarisation is averaged over about 0.1 eV.", "A partly filled 5f shell has several states in r²SCAN, and a calculation can end in one that is up to 0.1 eV per atom above the lowest, with another gap and another ranking of the magnetic orders. In our tests, r²SCAN's volumes for metals with moments on plutonium ran from 6% too small to 10% too large.", "The moments on plutonium are the spins alone, without the orbital moment, which opposes the spin and is usually as large or larger. The real moments on plutonium, and their order, may be quite different, and in many such metals they vanish.", "r²SCAN can give a metal moments that are too large, or that the real one lacks, and can choose the wrong order."], "caution": "Some of these results are doubtful; see the notes after them.", "values": {"magnetic_order": "ferromagnetic", "kind_of_order_is_decided_in_this_method": true, "net_moment_μB_per_formula_unit": 8.0, "magnetisation_T": 0.86, "site_moments_μB": {"Pu": 3.6, "N1": -0.19, "N2": -0.15, "N3": -0.11}, "spin_polarisation_at_fermi_level_percent": 100, "whole_band_gap_of_the_insulating_spin_eV": 2.09, "with_spin_orbit": {"sizes_of_spin_moments_μB": {"Pu": 3.43, "N": 0.12}, "net_spin_moment_μB_per_formula_unit": 7.72}, "without_it_on_the_same_k_points": {"sizes_of_spin_moments_μB": {"Pu": 3.6, "N": 0.14}, "net_spin_moment_μB_per_formula_unit": 8.0}, "list_of_orders": [{"order": "parallel spins", "energy_meV_per_magnetic_atom": 0}, {"order": "spins opposed in none of the Pu–Pu pairs at 3.22 Å, none at 3.41 Å, all at 4.32 Å and none at 4.72 Å", "energy_meV_per_magnetic_atom": 19.2}, {"order": "spins opposed in none of the Pu–Pu pairs at 3.22 Å, half at 3.41 Å, none at 4.32 Å and all at 4.72 Å", "energy_meV_per_magnetic_atom": 37}, {"order": "spins opposed in all of the Pu–Pu pairs at 3.22 Å, none at 3.41 Å, none at 4.32 Å and all at 4.72 Å", "energy_meV_per_magnetic_atom": 37}, {"order": "spins opposed in none of the Pu–Pu pairs at 3.22 Å, half at 3.41 Å, all at 4.32 Å and all at 4.72 Å", "energy_meV_per_magnetic_atom": 47}]}, "structure": {"cell": {"a": 3.455, "b": 11.242, "c": 11.173}, "sites": [["Ca", "4c", 0, 0.0974, 0.25], ["Be", "4c", 0, 0.8142, 0.25], ["Pu", "8f", 0, 0.3683, 0.0567], ["N", "4a", 0, 0, 0], ["N", "4c", 0, 0.4203, 0.25], ["N", "8f", 0, 0.2595, 0.6215]], "relaxed_in": "r²SCAN", "starting_structure": "a calculated one from the Alexandria database"}, "ground_state": {"method": "r²SCAN", "program": "dft", "energy_above_hull_meV_per_atom": 40}, "notes_on_the_results": {"notes": ["By their coarse meshes of k-points, the list's energies can be several meV off.", "The pairs that N bridges at over 140° are Pu–N–Pu at 4.32 Å (150°) and 4.72 Å (180°).", "This is the lowest state found from 13 collinear starts. The list's distances and energies, per Pu, are from rougher runs with fewer k-points, on the structure relaxed from parallel spins. With the full k-points, and relaxed only where that promised a gain, the best other state lies 18.3 meV per Pu higher. The list leaves out further states, from +51 up.", "It is a half-metal, with its gap in the minority spin. DFT can miss strong correlation in the 5f bands of plutonium, so the real states at the Fermi level may be quite different.", "The ground state's bands, in r²SCAN, touch or overlap only slightly, and that functional can close a real gap."]}}